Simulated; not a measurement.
{"formula": "MnFe2Ge2", "space_group": "Pmma", "property": "surface energy and work function", "of": {"face": "(1 0 1)", "terminations": ["Ge, with MnFe at 0.29 Å beneath it as cut", "Ge, with Fe at 0.24 Å beneath it as cut"]}, "method": {"name": "r²SCAN on a slab", "program": "dft", "known_error": "In our r²SCAN tests on four faces of Fe and Ni, work functions were 0.25 to 1.0 eV too low, and Fe's mean surface energy matched measurement; other magnets' are untested."}, "notes": ["The slab was started in the crystal's magnetic order, and no other was tried at the face.", "The surface stress is rough: in our test on one face of a metal, it went from 0.8 to 1.9 N/m with the mesh and the thickness.", "The moments are sizes, for each element's outermost atoms, however deep those lie. Each is within a sphere whose radius is about 0.4 of its atom's shortest bond, so a change in that bond at the face changes the value by that alone.", "The slab's two sides differ, so its energy and stress are their means, and any pair of numbers is in the order of the terminations.", "The slab is bare and stoichiometric. A learned potential (PET-OMat) chose its cut and starting positions, from which r²SCAN relaxed it, with its middle held. A reconstruction may have been missed, and no other thickness was tried.", "The remaining notes are on the crystal's structure and ground state.", "r²SCAN puts the magnetic metals Cr, Fe and Co too low in energy beside many of their compounds, so one that has been made can seem unstable, most of all where that element is among its competing phases.", "r²SCAN can give a metal moments that are too large, or that the real one lacks, and can choose the wrong order."], "caution": "The crystal's structure or ground state is in some doubt; see the notes after the results.", "values": {"mean_surface_energy_J_per_m2": 1.44, "work_function_eV": [4.47, 4.47], "mean_tensile_surface_stress_averaged_over_directions_N_per_m": 0.9, "outer_atoms_move_out_from_slab_middle_A": [{"Ge": -0.06}, {"Ge": -0.13}], "moment_within_spheres_of_topmost_atoms_μB": [{"Mn": 4.0, "Fe": 2.83}, {"Mn": 3.94, "Fe": 2.58}], "their_moment_within_spheres_in_the_crystal_μB": [{"Mn": 3.51, "Fe": 2.61}, {"Mn": 3.51, "Fe": 2.34}]}, "structure": {"cell": {"a": 5.166, "b": 4.023, "c": 6.776}, "sites": [["Mn", "2a", 0, 0, 0], ["Fe", "2d", 0, 0.5, 0.5], ["Fe", "2f", 0.25, 0.5, 0.1817], ["Ge", "2e", 0.25, 0, 0.3779], ["Ge", "2f", 0.25, 0.5, 0.8206]], "relaxed_in": "r²SCAN", "starting_structure": "a calculated one from the Alexandria database", "slab": {"atoms": 60, "thickness_A": 12.3, "surface_cell": {"a": 8.05, "b": 8.52, "gamma": 90.0}}}, "ground_state": {"method": "r²SCAN", "program": "dft", "energy_above_hull_meV_per_atom": 65, "magnetic_order": "antiferromagnetic"}, "notes_on_the_results": {"notes": ["The cut breaks 17.5 Fe–Ge (2.45 to 2.59 Å), 8.8 Mn–Ge (2.66 to 2.87 Å), 5.8 Fe–Fe (2.51 to 2.58 Å), 5.8 Mn–Fe (2.63 to 2.75 Å) and 2.9 Mn–Mn (2.58 Å) bonds per nm², for the two new faces together.", "Another cut of this face gives 1.51 J/m², as the mean of its two sides.", "The remaining notes are on the crystal's structure and ground state.", "In its magnetic order, a distortion shifts atoms by up to 0.08 Å, which is averaged out in the structure that is given."]}, "run_times": {"this_property": ["The learned potential PET-OMat, first guess at the structure, which DFT may not use (20 atoms): 6 s on 4 vCPUs (AMD EPYC).", "The learned potential PET-OMat, screening and relaxations of candidate slabs, 3 runs (at most 96 atoms): from 64 s (1 face) to 3.2 min (10 faces) on 16 vCPUs (AMD EPYC), summing to 5.9 min.", "r²SCAN relaxation in a fixed cell, 2 runs (spin-polarised, cell with vacuum): 3.0 min (40 atoms, 35 k-points, 6 steps) and 8.9 min (60 atoms, 25 k-points, 5 steps) on 16 vCPUs (Intel Xeon).", "r²SCAN single point, 2 runs (spin-polarised): 6 s (20 atoms, 770 k-points) and 8 s (40 atoms, 77 k-points, cell with vacuum) on one H100 GPU.", "r²SCAN single point, 2 runs (spin-polarised): 72 s (20 atoms, 784 k-points) and 5.0 min (60 atoms, 49 k-points, cell with vacuum) on 16 vCPUs (AMD EPYC).", "r²SCAN relaxation in a fixed cell, 3 runs (60 atoms, spin-polarised, cell with vacuum): from 6.8 min (25 k-points, 5 steps) to 7.9 min (30 k-points, 6 steps) on 16 vCPUs (AMD EPYC), summing to 23 min.", "r²SCAN single point, 4 runs (spin-polarised): from 62 s (20 atoms, 728 k-points) to 6.7 min (60 atoms, 49 k-points, cell with vacuum) on 16 vCPUs (AMD EPYC), summing to 18 min.", "Together these used 17 vCPU-hours and 14 s of an H100.", "These runs were for 5 cuts of its faces together."]}}